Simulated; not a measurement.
{"series": "Bi through sheets with a divacancy", "what_changes": "the sheet", "about": "These values are gathered from the members' own records, and the series may have further members that aren't given here. A pair of members is compared in the methods that have both. The methods disagree on it if two put it in opposite orders, each by more than any stated margin, and it's otherwise too close to tell if one is within that margin. Signs are counted likewise. A percentage is null where the mean size is within the margin. Agreement between methods doesn't show that they're right.", "quantities": [{"quantity": "the barrier for one neutral atom to pass through, from where it lands on the upper face (0 where it falls into the opening; a low one can hide a deep trap, as it leaves out the energy to get away), in eV", "methods_and_checks": ["Plane-wave PAW DFT in our DFT code, on a neutral, free-standing sheet. r²SCAN+rVV10 (in TaS₂ and NbS₂, rev-vdW-DF2) relaxed the minima and paths, which the learned potential PET-MAD-S 1.6 proposed, and the other functionals are single points at its structures. The barriers are unchecked, as we found no measured one for a metal's passage through a known opening. Against related measurements, mostly on supported sheets or bulk crystals, r²SCAN+rVV10 missed two of our marks. Taking a top under the free atom's energy plus 0.3 eV as passable, it gave 4 of 5 reported outcomes (3 of them inferred with DFT's help), but not the only one that was blocked, Au at bilayer silica. For K on graphene it gave a binding 46% (0.46 eV) stronger, and a height just over 7% lower, than those on graphite, against marks of 25% and 7%. It met our marks on 6 bond lengths in graphene's holes (1.2% off on average; 4 are EXAFS fits of N-doped carbon powders) and on adatoms' sites and magnetism (5 of 6 right, but not Co's site). The search can miss a lower path or minimum. A second one, with other random starts and twice the effort, moved 5 of 58 random cases' barriers by over 0.1 eV: one down by 0.4 eV (53%), and four up by 8 to 14%. Another learned potential led DFT to a barrier over 0.1 eV lower in 2 of 27 (by 4 to 5%), and to such a deeper minimum in 1 of 28 (by 7% of its binding). Cells about twice as large moved 10 barriers by 0.05 eV on average (1.5% of their mean, but 45% of the smallest), and their binding energies by up to 7%, though the cases that depend most on the k-mesh weren't among them. In 4 cases VASP, on the same structures, differed by up to 0.02 eV in the barrier (at most 8%) and up to 0.13 eV in the binding energy (29% of that one)."], "members": [{"member": "graphene", "note": "In r²SCAN+rVV10 the opening holds the atom 3.0 eV more tightly than the perfect sheet does, so getting away costs more than passing.", "r²SCAN+rVV10": 2.52, "HSE06+rVV10": 2.31, "rev-vdW-DF2": 2.55, "RPBE": 2.71}, {"member": "monolayer h-BN", "note": "In r²SCAN+rVV10 the opening holds the atom 4.8 eV more tightly than the perfect sheet does, so getting away costs more than passing.", "r²SCAN+rVV10": 2.66, "HSE06+rVV10": 2.57, "rev-vdW-DF2": 2.63, "RPBE": 2.71}], "agreement": {"margin": 0.1, "all methods": {"on_each_member's_sign": {"agree": 2, "disagree": 0}, "on_each_pair's_order": {"agree": 0, "disagree": 0, "too_close_to_tell": 1}}, "HSE06+rVV10 against r²SCAN+rVV10": {"on_each_member's_sign": {"agree": 2, "disagree": 0}, "on_each_pair's_order": {"agree": 1, "disagree": 0}, "mean_difference": -0.15, "mean_absolute_difference_as_percent_of_the_mean_size": 5.8, "mean_absolute_difference_in_changes_between_members_as_percent_of_their_mean_size": 85.7}, "rev-vdW-DF2 against r²SCAN+rVV10": {"on_each_member's_sign": {"agree": 2, "disagree": 0}, "on_each_pair's_order": {"agree": 0, "disagree": 0, "too_close_to_tell": 1}, "mean_difference": 0.0, "mean_absolute_difference_as_percent_of_the_mean_size": 1.2, "mean_absolute_difference_in_changes_between_members_as_percent_of_their_mean_size": 42.9}, "RPBE against r²SCAN+rVV10": {"on_each_member's_sign": {"agree": 2, "disagree": 0}, "on_each_pair's_order": {"agree": 0, "disagree": 0, "too_close_to_tell": 1}, "mean_difference": 0.12, "mean_absolute_difference_as_percent_of_the_mean_size": 4.6, "mean_absolute_difference_in_changes_between_members_as_percent_of_their_mean_size": 100.0}}}, {"quantity": "the atom's binding energy in the deepest minimum that was found at the opening with the sheet's atoms in their places, from the free atom (positive where it binds), in eV", "methods_and_checks": ["Plane-wave PAW DFT in our DFT code, on a neutral, free-standing sheet. r²SCAN+rVV10 (in TaS₂ and NbS₂, rev-vdW-DF2) relaxed the minima and paths, which the learned potential PET-MAD-S 1.6 proposed, and the other functionals are single points at its structures. The barriers are unchecked, as we found no measured one for a metal's passage through a known opening. Against related measurements, mostly on supported sheets or bulk crystals, r²SCAN+rVV10 missed two of our marks. Taking a top under the free atom's energy plus 0.3 eV as passable, it gave 4 of 5 reported outcomes (3 of them inferred with DFT's help), but not the only one that was blocked, Au at bilayer silica. For K on graphene it gave a binding 46% (0.46 eV) stronger, and a height just over 7% lower, than those on graphite, against marks of 25% and 7%. It met our marks on 6 bond lengths in graphene's holes (1.2% off on average; 4 are EXAFS fits of N-doped carbon powders) and on adatoms' sites and magnetism (5 of 6 right, but not Co's site). The search can miss a lower path or minimum. A second one, with other random starts and twice the effort, moved 5 of 58 random cases' barriers by over 0.1 eV: one down by 0.4 eV (53%), and four up by 8 to 14%. Another learned potential led DFT to a barrier over 0.1 eV lower in 2 of 27 (by 4 to 5%), and to such a deeper minimum in 1 of 28 (by 7% of its binding). Cells about twice as large moved 10 barriers by 0.05 eV on average (1.5% of their mean, but 45% of the smallest), and their binding energies by up to 7%, though the cases that depend most on the k-mesh weren't among them. In 4 cases VASP, on the same structures, differed by up to 0.02 eV in the barrier (at most 8%) and up to 0.13 eV in the binding energy (29% of that one)."], "members": [{"member": "graphene", "r²SCAN+rVV10": 3.17, "HSE06+rVV10": 3.38, "rev-vdW-DF2": 2.95, "RPBE": 1.89}, {"member": "monolayer h-BN", "r²SCAN+rVV10": 4.93, "HSE06+rVV10": 5.24, "rev-vdW-DF2": 5.06, "RPBE": 4.17}], "agreement": {"margin": 0.1, "all methods": {"on_each_member's_sign": {"agree": 2, "disagree": 0}, "on_each_pair's_order": {"agree": 1, "disagree": 0}}, "HSE06+rVV10 against r²SCAN+rVV10": {"on_each_member's_sign": {"agree": 2, "disagree": 0}, "on_each_pair's_order": {"agree": 1, "disagree": 0}, "mean_difference": 0.26, "mean_absolute_difference_as_percent_of_the_mean_size": 6.4, "mean_absolute_difference_in_changes_between_members_as_percent_of_their_mean_size": 5.7}, "rev-vdW-DF2 against r²SCAN+rVV10": {"on_each_member's_sign": {"agree": 2, "disagree": 0}, "on_each_pair's_order": {"agree": 1, "disagree": 0}, "mean_difference": -0.045, "mean_absolute_difference_as_percent_of_the_mean_size": 4.3, "mean_absolute_difference_in_changes_between_members_as_percent_of_their_mean_size": 19.9}, "RPBE against r²SCAN+rVV10": {"on_each_member's_sign": {"agree": 2, "disagree": 0}, "on_each_pair's_order": {"agree": 1, "disagree": 0}, "mean_difference": -1.02, "mean_absolute_difference_as_percent_of_the_mean_size": 25.2, "mean_absolute_difference_in_changes_between_members_as_percent_of_their_mean_size": 29.5}}}]}